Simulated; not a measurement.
{"formula": "Pt4AuZn5", "space_group": "P4/mmm", "property": "plasma frequency and Fermi velocity", "method": {"name": "r²SCAN", "program": "The DFT code and BoltzTraP2 26.3.1", "known_error": "In our tests on 28 metals, its plasma frequencies missed the measured ones by 13% in the median and were mostly too high, most of all in the magnets Fe and FeSn, at 1.7 and 2.6 times the measured."}, "notes": ["BoltzTraP2 interpolated the bands from 162 irreducible k-points. The sums over the Fermi surface are at 300 K, without spin–orbit coupling. The plasma frequency is Drude's, unscreened. All electrons are taken to have one mean free path λ, which isn't calculated. Correlations that make electrons heavier are left out."], "values": {"plasma_frequency_eV": 6.97, "rms_fermi_velocity_1e5_m_per_s": 11.0, "resistivity_times_mean_free_path_1e-16_ohm_m2": 12.1, "lowest_plasma_frequency_eV": 6.42, "highest_plasma_frequency_eV": 7.96, "resistivity_times_mean_free_path_along_best_axis_1e-16_ohm_m2": 10.7, "resistivity_times_mean_free_path_along_worst_axis_1e-16_ohm_m2": 12.9}, "structure": {"cell": {"a": 2.859, "c": 17.697}, "sites": [["Pt", "2g", 0, 0, 0.2055], ["Pt", "2g", 0, 0, 0.402], ["Au", "1a", 0, 0, 0], ["Zn", "1d", 0.5, 0.5, 0.5], ["Zn", "2h", 0.5, 0.5, 0.1098], ["Zn", "2h", 0.5, 0.5, 0.3046]], "relaxed_in": "r²SCAN", "starting_structure": "a calculated one from the Alexandria database"}, "ground_state": {"method": "r²SCAN", "program": "dft", "energy_above_hull_meV_per_atom": 4, "magnetic_order": "none"}, "notes_on_the_results": {"notes": ["The plasma frequency is 6.42 eV in the ab plane and 7.96 along c, with a root mean square of 6.97. On their own k-mesh, these sums have 0.22 states per eV and atom at the Fermi level.", "The resistivity times λ is 12.9 × 10⁻¹⁶ Ω m² in the ab plane and 10.7 along c, with a harmonic mean of 12.1."]}, "run_times": {"this_property": ["r²SCAN single point with band energies (10 atoms, 392 k-points, bands at 70 k-points): 26 s on 4 vCPUs (AMD EPYC).", "r²SCAN single point with band energies, 2 runs (10 atoms, 392 k-points): 8 s (bands at 162 k-points) and 21 s (bands at 320 k-points) on 16 vCPUs (AMD EPYC).", "BoltzTraP2, band interpolation and Boltzmann transport, 2 runs (10 atoms, 13 bands): 13 s (70 irreducible k-points) and 16 s (162 irreducible k-points) on 4 vCPUs (AMD EPYC).", "Together these used 11 vCPU-minutes."]}}